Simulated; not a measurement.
{"formula": "NaYb2TaO6", "space_group": "Pmn2_1", "property": "magnetic ground state among collinear orders", "method": {"name": "r²SCAN", "program": "dft", "known_error": "On compounds of Ce, Yb and the actinides in our tests, it told rightly whether a magnet has a net moment or is an antiferromagnet in 29 of 41, and gave moments to 30 of 43 that have no magnetic order. Its competing phases and elements may have used any of our builds. Put on one zero, their energies agreed within 0.13 meV per atom in nine of ten, but about one magnetic run in fifty ended in another state."}, "notes": ["The moments are spins alone, and a site's is that within a sphere whose radius is about 0.4 of its atom's shortest bond.", "A label such as O2 counts that element's sites, in the structure's order.", "The values with spin–orbit coupling rest on a further run, with no atom moved and the spins started along c. All the others leave it out.", "r²SCAN binds trivalent Yb too weakly, by about 0.6 eV for each Yb atom beyond its usual error, and divalent YbCl₂ by 0.4, in our tests against measurement. It also puts Yb's filled 4f levels too high, which narrows the gap of a compound of divalent Yb or closes it.", "Beside the open 4f shell of trivalent Ce, Eu or Yb, the gap in r²SCAN usually opens at the 4f levels, and was 4 to 8 times too narrow in our tests on five oxides.", "With spin–orbit coupling a gap in r²SCAN is usually too narrow, so it needn't be nearer the real one than the gap without."], "caution": "Some of these results are doubtful; see the notes after them.", "structure": {"cell": {"a": 8.877, "b": 5.464, "c": 5.562}, "sites": [["Na", "2a", 0, 0.1714, 0], ["Yb", "4b", 0.2036, 0.2575, 0.4679], ["Ta", "2a", 0, 0.7537, 0.46], ["O", "2a", 0, 0.0713, 0.629], ["O", "2a", 0, 0.4437, 0.2856], ["O", "4b", 0.1576, 0.9129, 0.2469], ["O", "4b", 0.1616, 0.607, 0.6634]], "relaxed_in": "r²SCAN", "starting_structure": "a guess, made by putting other elements into another crystal's structure, and relaxing or resizing it with learned potentials"}, "values": {"magnetic_order": "ferromagnetic", "kind_of_order_is_decided_in_this_method": false, "net_moment_μB_per_formula_unit": 2.0, "magnetisation_T": 0.17, "site_moments_μB": {"Yb": 0.93, "O2": 0.03}, "with_spin_orbit": {"sizes_of_spin_moments_μB": {"Yb": 0.85}, "net_spin_moment_μB_per_formula_unit": 1.83}, "without_it_on_the_same_k_points": {"sizes_of_spin_moments_μB": {"Yb": 0.93}, "net_spin_moment_μB_per_formula_unit": 2.0}, "list_of_orders_from_another_structure_or_filling": [{"order": "spins opposed in none of the Yb–Yb pairs at 3.62 Å, half at 3.99 Å and all at 5.21 Å", "energy_meV_per_magnetic_atom": -0.1}, {"order": "spins opposed in none of the Yb–Yb pairs at 3.62 Å, half at 3.99 Å and none at 5.21 Å", "energy_meV_per_magnetic_atom": -0.1}, {"order": "parallel spins", "energy_meV_per_magnetic_atom": 0}, {"order": "spins opposed in none of the Yb–Yb pairs at 3.62 Å and all at 3.99 Å", "energy_meV_per_magnetic_atom": 0.2}, {"order": "spins opposed in all of the Yb–Yb pairs at 3.62 Å and none at 3.99 Å", "energy_meV_per_magnetic_atom": 0.3}]}, "ground_state": {"method": "r²SCAN", "program": "dft", "energy_above_hull_meV_per_atom": 38}, "notes_on_the_results": {"notes": ["By their coarse meshes of k-points, the list's energies can be several meV off.", "The runs in the list of orders had another structure, spin state or filling of the orbitals than the ground state, so their energies don't measure the coupling of its spins.", "The lowest orders that were compared lie within 1 meV per magnetic atom of each other, so in this method the crystal would order only below about 10 K, if at all, unless other pairs of spins couple more strongly.", "The crystal's relaxation moved far from the starting structure.", "The crystal's relaxation began in space group P2_1/c with 20 atoms in the primitive cell, and didn't keep that symmetry.", "The magnetic order is undecided, since the lowest states are too close to rank with confidence. One of them has opposed spins and no net moment, and the values are for another.", "This is the lowest state found from 17 collinear starts. The list's distances and energies, per Yb, are from rougher runs with fewer k-points, on the structure to which parallel spins first relaxed. With the two compared states relaxed and with the full k-points, the best other state (spins opposed in none of the pairs at 3.62 Å and all at 3.99 Å) lies 0.2 meV per Yb higher. The gap depends on the order: in r²SCAN and on the same k-points, another state, with opposed spins and no net moment, has a gap that is 0.16 eV wider. In the rougher runs, an opposed order at +0.3 meV per Yb has a gap in r²SCAN that is 0.22 eV wider than parallel spins'. The list leaves out further states, from +0.2 up.", "Parallel spins gain 27 meV per Yb by a distortion that changes the crystal's symmetry, to which an opposed order led, and the comparison allows for that. Much of that gain may come from another filling of the f orbitals, and not from the atoms' moves."]}}